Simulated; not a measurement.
{"formula": "Rb2S3", "space_group": "Cmc2_1", "property": "surface energy and band edges", "of": {"face": "(1 1 0)", "termination": "Rb, with S at 0.24 Å and S at 1.34 Å beneath it as cut"}, "method": {"name": "r²SCAN+rVV10 on a slab, with HSE06 for the band edges that are marked so", "program": "dft", "known_error": "In our tests on ten faces, ionisation energies were on average 0.4 eV off in HSE06 and 0.8 in r²SCAN, and up to 1.1 and 1.7 too low (MgO), and seven faces' affinities 0.3 and 0.4 eV off on average, and up to 0.9 and 1.2; the surface energy is untested."}, "notes": ["The cut breaks 16.4 Rb–S (3.30 to 4.08 Å) bonds per nm², for the two new faces together.", "The slab is bare and stoichiometric. A learned potential (PET-OMat) chose its cut and starting positions, from which r²SCAN+rVV10 relaxed it, with its middle held. A reconstruction may have been missed.", "The remaining notes are on the crystal's structure and ground state.", "The gap in r²SCAN+rVV10 is typically 20 to 30% too narrow, by our tests."], "caution": "The crystal's structure or ground state is in some doubt; see the notes after the results.", "structure": {"cell": {"a": 7.449, "b": 10.387, "c": 7.616}, "sites": [["Rb", "4a", 0, 0.0733, 0], ["Rb", "4a", 0, 0.3957, 0.2258], ["S", "4a", 0, 0.2949, 0.6869], ["S", "8b", 0.2248, 0.3383, 0.8406]], "relaxed_in": "r²SCAN+rVV10", "starting_structure": "a measured one from the Crystallography Open Database", "slab": {"atoms": 40, "thickness_A": 24.2, "surface_cell": {"a": 6.39, "b": 7.62, "gamma": 90.0}}}, "values": {"surface_energy_J_per_m2": 0.27, "ionisation_energy_eV": 3.76, "electron_affinity_eV": 2.18, "ionisation_energy_hse06_eV": 4.21, "electron_affinity_hse06_eV": 1.82, "gap_at_face_eV": 1.58, "tensile_surface_stress_averaged_over_directions_N_per_m": 0.0, "outer_atoms_move_out_from_slab_middle_A": {"Rb": -0.19}}, "ground_state": {"method": "r²SCAN+rVV10", "program": "dft", "energy_above_hull_meV_per_atom": 0, "magnetic_order": "none"}, "notes_on_the_results": {"notes": ["The remaining notes are on the crystal's structure and ground state.", "Learned potentials relaxed some other structures of this formula and put them higher, and DFT didn't calculate them, so one may still be lower."]}, "run_times": {"this_property": ["The learned potential PET-OMat, first guess at the structure, which DFT may not use (10 atoms): 10 s on 4 vCPUs (AMD EPYC).", "The learned potential PET-OMat, screening and relaxations of candidate slabs, 5 runs (at most 128 atoms): from 50 s (1 face) to 4.0 min (15 faces) on 16 vCPUs (Intel Xeon), summing to 8.6 min.", "r²SCAN+rVV10 single point, 17 runs: from 7 s (20 atoms, 32 k-points) to 12 min (100 atoms, 30 k-points, cell with vacuum) on 16 vCPUs, summing to 28 min.", "r²SCAN+rVV10 single point, 5 runs: from 9 s (10 atoms, 45 k-points) to 37 s (30 atoms, 4 k-points, cell with vacuum) on 4 vCPUs (Intel Xeon), summing to 1.9 min.", "r²SCAN+rVV10 single point (20 atoms, 405 k-points): 4 s on one H100 GPU.", "r²SCAN+rVV10 single point, 4 runs: from 7 s (10 atoms, 48 k-points) to 34 s (30 atoms, 12 k-points, cell with vacuum) on 4 vCPUs, summing to 63 s.", "r²SCAN+rVV10 relaxation in a fixed cell (30 atoms, 9 k-points, cell with vacuum, 5 steps): 48 s on 4 vCPUs (AMD EPYC 9R45).", "r²SCAN+rVV10 relaxation in a fixed cell, 5 runs (9 k-points, cell with vacuum): from 14 s (40 atoms, 4 steps) to 29 s (30 atoms, 6 steps) on 16 vCPUs, summing to 2.0 min.", "r²SCAN+rVV10 single point with band energies, 3 runs (40 atoms, bands at 16 k-points, cell with vacuum): from 35 s (9 k-points) to 60 s (12 k-points) on 16 vCPUs, summing to 2.3 min.", "r²SCAN+rVV10 single point with band energies, 2 runs (10 atoms, bands at 1 k-point): 8 s (36 k-points) and 9 s (45 k-points) on 4 vCPUs (Intel Xeon).", "HSE06 single point with band energies (10 atoms, 45 k-points, bands at 3 k-points): 19 s on 16 vCPUs (Intel Xeon).", "HSE06 single point, 3 runs (30 atoms, 4 k-points, cell with vacuum): 39 to 66 s each on 16 vCPUs, summing to 2.4 min.", "Together these used 12 vCPU-hours and 4 s of an H100.", "These runs were for 8 cuts of its faces together."]}}